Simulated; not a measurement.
{"formula": "RbCd(CO3)F", "space_group": "P-6m2", "property": "orbital make-up of the electronic states", "method": {"name": "r²SCAN, with Löwdin's projections of the states", "program": "our DFT code", "known_error": "In our tests on 61 crystals, our DFT code and VASP agreed within 0.05 eV on a centre and 1 point on a share nine times in ten, but another choice of orbitals often changes a share by 10 to 60% of itself, and typically moves a centre by 0.1 eV, or by 0.3 for an early metal's d and 0.7 for a metal's p."}, "notes": ["Our DFT code projects the states on free atoms' orbitals, made orthogonal by Löwdin's method, and our own script averages over energy, so counts and shares are approximate.", "A shell's centre is the mean energy of the middle 80% of its filled states, over all its element's atoms, and its marks are the means around their 10% and 90% points. Its count includes its share of the bonds, so a formally empty shell has one too.", "What a shell has below the lowest energy that is counted, as in the 2s bands of N, O and F, is left out, so its count can be short.", "In our tests against measurement (in arXiv:1505.05245 and arXiv:2007.11150), r²SCAN put the d states of Zn and Cd 1.6 to 3.2 eV too high.", "Energies are from the valence-band top, and states are counted down to −12 eV, or −17 for Rb 4p and Cd 4d. A shell may have gaps between its marks, so its centre is a mean and needn't be a level. Weight in a distant band can pull a mark far out, and the centre too.", "The shares of the highest filled and the lowest empty state are means over any states that are degenerate with them. Those within 0.3 eV can differ, since a flatter band nearby can outweigh that state.", "These states are calculated without spin–orbit coupling, which would split Rb 4p.", "The remaining notes are on the crystal's structure and ground state.", "The gap of an oxide of Zn, Cd, In or tetravalent Sn in r²SCAN is often half the real one."], "caution": "Some of these results are doubtful; see the notes after them.", "structure": {"cell": {"a": 5.086, "c": 4.561}, "sites": [["Rb", "1a", 0, 0, 0], ["Cd", "1d", "1/3", "2/3", 0.5], ["C", "1f", "2/3", "1/3", 0.5], ["O", "3k", 0.8122, 0.1878, 0.5], ["F", "1c", "1/3", "2/3", 0]], "relaxed_in": "r²SCAN", "starting_structure": "a calculated one from the Materials Cloud three-dimensional crystals database, as copied in the data set Massive Atomic Diversity"}, "values": {"filled_shells": {"Rb 4p": {"electrons_per_atom": 6.0, "centre_eV": -8.5, "lower_mark_eV": -8.9, "upper_mark_eV": -6.9}, "Cd 4d": {"electrons_per_atom": 10.0, "centre_eV": -6.82, "lower_mark_eV": -7.3, "upper_mark_eV": -5.6}, "C 2p": {"electrons_per_atom": 1.4, "centre_eV": -5.59, "lower_mark_eV": -6.9, "upper_mark_eV": -5.3}, "O 2p": {"electrons_per_atom": 4.8, "centre_eV": -3.03, "lower_mark_eV": -7.0, "upper_mark_eV": -0.5}, "F 2p": {"electrons_per_atom": 5.8, "centre_eV": -3.05, "lower_mark_eV": -4.8, "upper_mark_eV": -2.3}}, "shares_within_0.3_eV_of_the_valence_band_top_percent": {"O 2p": 96, "Cd 4d": 2, "the rest": 1}, "shares_within_0.3_eV_of_the_conduction_band_bottom_percent": {"O 2p": 3, "F 2p": 1, "the rest": 96}, "shares_of_the_highest_filled_state_percent": {"O 2p": 99, "the rest": 1}, "shares_of_the_lowest_empty_state_percent": {"O 2p": 1, "the rest": 99}}, "ground_state": {"method": "r²SCAN", "program": "our DFT code", "energy_above_hull_meV_per_atom": 43, "magnetic_order": "none"}, "notes_on_the_results": {"notes": ["The highest energy at which Rb 4p holds most of the states is −8.41 eV, and the next band begins 0.05 eV above that.", "The rest of the states lies in shells that aren't named, such as most elements' outer s, or in no orbital, as between the atoms. At the conduction-band bottom it is so large that the named shells are a poor description. Most metals' empty p shells aren't projected on, so their neighbours' counts and shares take in part of that weight.", "The remaining notes are on the crystal's structure and ground state.", "The crystal lies 43 meV per atom above another structure of this formula, a measured one (COD 4003214) in space group P-6c2."]}, "run_times": {"this_property": ["Our DFT code, r²SCAN single point with density of states (7 atoms, 6×6×6 k-mesh, 2,028-point k-mesh for the density of states): 24 s on 4 vCPUs (AMD EPYC)."]}}